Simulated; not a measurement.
{"subject": "Segregation of Ge to the coincidence interface of Mo(110) with bcc Ta(110)", "series": ["Guests at the coincidence interface of Mo(110) with bcc Ta(110), in which the guest changes", "Ge at the interfaces of Mo (bcc), in which the other material or the faces that meet changes"], "method": "Plane-wave PAW r²SCAN, at a cutoff of 450 eV, with no spin–orbit coupling, zero-point energy or entropy. The periodic cell has 87 sites and one guest for every 0.63 nm² of the interface, 8.2 Å from its images. Its size is fixed, and its second interface, whose atoms are held, is 13.6 Å away across the Mo. The learned potential PET-MAD proposed forms at the interface from 34 starts. r²SCAN relaxed 7 of those forms, mostly the likeliest to be lowest. The perfect crystal, in a cell of 128 sites, was searched likewise. The starts had the guest both on sites and in holes, and an atom that it replaces goes to the perfect crystal. The interface has more symmetry than the whole cell, so some of the forms that were relaxed may be near copies. Only the lowest of any that match is listed. A guest beside a vacancy wasn't tried, and a large one may lie lower there. Nor was it tried on the sites of the Ta or inside that, where it may lie lower. Relaxations ran to 0.015 eV/Å, looser than the program's default, on 6 k-points with a Gaussian smearing of 0.25 eV. Each energy is a single point on 38 k-points, at a smearing of 0.15 eV, with a search for lower electronic states, extrapolated to no smearing. In those the program solves a few k-points and interpolates to the rest, which isn't its default, and the search's trials take a coarser mesh. The other cells' meshes are about as dense. The other methods are such single points on r²SCAN's lowest structures, scaled to their own volume of Mo: PBEsol (300 eV, lengths × 0.9932) and RPBE (300 eV, lengths × 1.008). Neighbours are an element's atoms up to 1.25 times as far as its nearest. A segregation energy is a form's energy less that of the guest's lowest form in the perfect crystal, so a negative one means that the interface binds it. Whether the guest would dissolve or precipitate isn't tested.", "known_errors": "In our tests on 6 cases at interfaces, twice the area moved the lowest segregation energy by 0.04 eV on average (8% of the mean size, and at most 0.11 eV), and the change in the work of separation by 0.07 eV on average (8% of the mean size, and at most 0.18 eV). Harder searches on other potentials found a form over 0.05 eV lower, in the bulk or at the interface, in none of 20 random cases, and on the faces in 4 of 20. None of those tests had a compound wire or SiO2. ", "lab_check": "Too few measurements could be compared to pass or fail our segregation energies at interfaces. Against the only one, a loosely measured enthalpy at Al's interface with Al₂O₃, r²SCAN bound the guest too weakly, by 57% of the measured size.", "clean_interface": {"method": "r²SCAN", "surface_cells_of_wire_and_partner": [9, 8], "angle_between_their_shortest_lattice_vectors_deg": 19.5, "wire_strain_percent": 0, "partner_principal_strains_percent": [1.1, 1.1], "wire_thickness_A": 13.6, "partner_thickness_A": 9.3, "wire_atoms_in_a_full_layer": 9, "wire_atoms_added_at_the_interface": 1, "wires_outer_layers": [{"atoms": 1, "spacing_from_the_partners_first_layer_A": 0.08}, {"atoms": 9, "spacing_from_the_partners_first_layer_A": 2.32}], "pairs_across_the_interface": {"Mo-Ta": {"shortest_A": 2.66, "within_3.89_A": {"pairs_per_nm2": 64.9, "mean_A": 3.0}}}, "work_of_separation_J_m2": 5.29, "parted_face": "The faces keep the interface's own arrangement or number of atoms, so they aren't both perfect.", "work_of_adhesion_against_a_perfect_face_J_m2": 5.01, "work_of_parting_one_layer_within_the_wire_J_m2": 6.02, "found_by": "learned potentials' searches over translations and the number of the wire's atoms, with the lowest forms relaxed in r²SCAN. The orientation and termination were chosen, and the interface was kept sharp."}, "doubts": ["Some of these results are doubtful; see the notes after them."], "in_the_perfect_crystal": [{"form": "in place of Mo", "r²SCAN": {"site_without_the_guest": {"neighbours": "14 Mo at a mean 2.91 Å", "Voronoi_volume_A3": 15.6}, "guest_to_neighbours_A": {"Mo": [2.75, 2.75, 2.75, 2.75, 2.76, 2.76, 2.76, 2.76, 3.12, 3.12, 3.12, 3.12, 3.12, 3.12]}, "guest_Voronoi_volume_A3": 15.9, "largest_move_of_the_host_A": 0.03, "guest_Bader_charge_e": -0.57}}], "at_the_interface": [{"form": "in place of Mo, 1.0 Å from the plane, towards the Ta (the roomiest site)", "r²SCAN": {"site_without_the_guest": {"neighbours": "4 Mo at a mean 2.96 Å and 7 Ta at a mean 2.81 Å", "Voronoi_volume_A3": 16.6}, "guest_off_that_site_A": 0.44, "guest_to_neighbours_A": {"Mo": [2.58, 2.58, 2.97, 2.97], "Ta": [2.63, 2.71, 2.71, 2.72, 2.72, 2.95, 3.07]}, "guest_Voronoi_volume_A3": 15.4, "largest_move_of_the_host_A": 0.36, "guest_Bader_charge_e": -1.03, "segregation_energy_eV": -0.92}}, {"form": "in place of Mo, 1.3 Å from the plane", "r²SCAN": {"site_without_the_guest": {"neighbours": "11 Mo at a mean 2.88 Å and 3 Ta at a mean 3.05 Å", "Voronoi_volume_A3": 15.9}, "guest_to_neighbours_A": {"Mo": [2.73, 2.74, 2.76, 2.76, 2.78, 2.79, 2.8, 3.11, 3.14, 3.14, 3.15], "Ta": [2.85, 3.04, 3.05]}, "guest_Voronoi_volume_A3": 16.0, "largest_move_of_the_host_A": 0.07, "guest_Bader_charge_e": -0.64, "segregation_energy_eV": -0.06}}, {"form": "in place of Mo, 3.5 Å from the plane (the tightest site)", "r²SCAN": {"site_without_the_guest": {"neighbours": "14 Mo at a mean 2.90 Å", "Voronoi_volume_A3": 15.5}, "guest_to_neighbours_A": {"Mo": [2.73, 2.74, 2.74, 2.75, 2.75, 2.75, 2.76, 2.76, 3.09, 3.09, 3.11, 3.11, 3.12, 3.14]}, "guest_Voronoi_volume_A3": 15.7, "largest_move_of_the_host_A": 0.04, "guest_Bader_charge_e": -0.57, "segregation_energy_eV": -0.02}}, {"form": "in place of Mo, 3.5 Å from the plane", "r²SCAN": {"site_without_the_guest": {"neighbours": "14 Mo at a mean 2.91 Å", "Voronoi_volume_A3": 15.6}, "guest_to_neighbours_A": {"Mo": [2.73, 2.74, 2.75, 2.75, 2.76, 2.76, 2.76, 2.76, 3.1, 3.11, 3.12, 3.12, 3.13, 3.15]}, "guest_Voronoi_volume_A3": 15.8, "largest_move_of_the_host_A": 0.05, "guest_Bader_charge_e": -0.58, "segregation_energy_eV": 0.03}}], "lowest_form": {"segregation_energy_eV": {"r²SCAN": -0.92, "PBEsol": -0.74, "RPBE": -0.79}, "agreement": "The methods agree on the sign. In r²SCAN, PBEsol and RPBE the interface binds the guest. They span 0.18 eV, or 20% of the largest."}, "cohesion": {"method": "The cell is parted between its two materials by 13 Å of vacuum, with a dipole correction, and relaxed. The change in the work of separation is the guest's energy on the faces less that in its lowest form at the interface (Rice and Wang's measure), so a positive one strengthens it and a negative one embrittles it. This is ideal brittle parting, with no plasticity, and it matters only as far as the guest gathers there. r²SCAN relaxed 2 of the potential's forms on the faces. The two materials stay joined at the cell's second interface.", "lab_check": "This sort missed its lab check, of the sign of a guest's effect on adhesion. With the guest in the lowest form that counted on either face, r²SCAN (in some cases r²SCAN+rVV10) had the right sign in 12 of 13 cases where it lowers a measured adhesion, and in 6 of 11 where it raises one (3 of 11 before we found values on oxides' faces unsound, and stopped counting them). With the guest kept on the wire's face those were 9 of 13 and 9 of 11. Most of the measurements are loose, and a bare face can be far more reactive than a real one.", "doubts": ["Some of these results are doubtful; see the notes after them."], "with_the_guest_on_the_face_of_the_wire": {"form": "in place of Mo, in the outermost plane of the face of Mo, which is only of adatoms", "r²SCAN": {"site_without_the_guest": {"neighbours": "4 Mo at a mean 2.58 Å"}, "guest_to_neighbours_A": {"Mo": [2.5, 2.5, 2.85, 2.85]}, "largest_move_of_the_host_A": 0.09, "guest_Bader_charge_e": -0.42, "change_in_work_function_eV": 0.84, "segregation_energy_eV": -2.32}, "change_in_work_of_separation_eV_per_guest": {"r²SCAN": -1.4, "PBEsol": -1.53, "RPBE": -1.4}, "at_this_coverage": {"r²SCAN": {"J_m2": -0.36, "percent_of_the_clean_work": -6.7}}, "agreement": "The methods agree on the sign. In r²SCAN, PBEsol and RPBE it lowers the work of separation of the interface. They span 0.13 eV, or 8% of the largest."}, "with_the_guest_on_the_face_of_the_other_material": {"form": "1.6 Å beyond the outermost plane of the face of Ta, with one Mo site left empty on the other face", "r²SCAN": {"site_without_the_guest": {"neighbours": "4 Mo at a mean 2.58 Å"}, "guest_to_neighbours_A": {"Ta": [2.51, 2.51, 2.83, 2.83]}, "largest_move_of_the_host_A": 0.23, "guest_Bader_charge_e": -0.85, "change_in_work_function_eV": -0.02, "segregation_energy_eV": -2.17}, "change_in_work_of_separation_eV_per_guest": {"r²SCAN": -1.25, "PBEsol": -1.22, "RPBE": -1.16}, "at_this_coverage": {"r²SCAN": {"J_m2": -0.32, "percent_of_the_clean_work": -6.0}}, "agreement": "The methods agree on the sign. In r²SCAN, PBEsol and RPBE it lowers the work of this parting, which isn't the easiest. They span 0.09 eV, or 7% of the largest."}, "notes_on_the_results": {"doubts": ["The site that is left empty held a loosely bound atom. The value with the guest on the Ta includes that gain, while those of guests that leave no site empty don't."]}}, "structure": {"about": "The lowest form at the interface, relaxed in r²SCAN, in Å, from the guest outwards. The interface is normal to z.", "cell": [[8.186, 0.0, 0.0], [-2.729, 7.718, 0.0], [-0.627, 1.257, 22.919]], "atoms": "Ge 0.00 0.00 0.00; Mo 0.92 1.30 -2.03; Mo -0.93 -1.32 -2.01; Ta 0.15 0.20 2.62; Ta 2.69 -0.06 0.33; Ta -0.95 2.52 0.33; Ta 1.04 -2.49 0.38; Ta -2.69 0.15 0.38; Ta -1.69 -2.39 0.43; Mo 1.82 -1.30 -1.94; Mo -1.84 1.29 -1.95; Ta 1.76 2.49 0.42; Ta -2.65 -0.87 2.91; Ta 0.05 -2.82 2.91; Mo -0.03 -0.04 -4.19; Ta -2.44 2.02 2.87; Ta 0.15 3.20 2.83; Ta 2.73 -1.63 2.88; Ta 2.99 1.22 2.83; Mo 3.62 1.28 -1.95; Mo -0.02 -3.85 -1.94; Ta 3.77 -2.61 0.42; Ta -3.72 2.69 0.41; Mo 2.71 -0.04 -4.18; Mo -0.94 2.54 -4.18; Mo 0.87 -2.62 -4.18; Mo -2.77 -0.05 -4.17; Mo 4.55 -1.30 -1.94; Mo 2.73 -3.87 -1.95; Mo 1.80 2.54 -4.20; Mo -1.86 -2.62 -4.19; Ta -2.63 -3.69 2.81; Ta -1.12 1.19 5.10; Ta 1.52 -0.69 5.10; Ta -1.18 -1.68 5.15; Ta 1.56 2.20 5.13; Mo 3.60 -2.61 -4.16; Mo -3.67 2.52 -4.16; Ta -3.90 0.28 5.14; Mo 0.86 1.22 -6.40; Mo -0.96 -1.35 -6.40; Ta -1.19 4.10 5.14; Mo 1.77 -1.35 -6.40; Mo -1.87 1.22 -6.40; Mo 5.45 -3.87 -1.95; Ta 4.24 -2.62 5.15; Ta -3.92 3.14 5.13; Ta 0.35 0.22 7.40; Mo 3.59 1.22 -6.40; Mo -0.05 -3.92 -6.40; Ta -2.42 -0.56 7.43; Ta 0.14 -2.67 7.43; Mo 4.50 -1.35 -6.40; Mo 2.68 -3.93 -6.40; Ta 0.17 3.10 7.43; Ta 3.01 1.39 7.43; Ta 2.95 -1.62 7.41; Ta -2.51 2.25 7.46; Mo -0.08 -0.09 -8.63; Mo -0.98 2.47 -8.62; Mo 2.66 -0.10 -8.63; Mo -2.80 -0.10 -8.63; Mo 0.83 -2.67 -8.63; Mo 1.74 2.47 -8.63; Mo -1.89 -2.67 -8.64; Mo 5.41 -3.93 -6.40; Mo -3.71 2.47 -8.64; Mo 3.56 -2.67 -8.64; Mo -0.82 1.14 9.78; Mo 0.14 -1.41 9.85; Ta -5.36 4.26 7.40; Mo 1.91 1.08 9.85; Mo -2.56 -1.55 9.85; Mo -3.50 1.06 9.82; Mo 2.88 -1.47 10.00; Mo 1.14 3.67 9.85; Mo -1.64 3.69 9.82; Mo 0.81 1.17 -10.84; Mo -1.02 -1.40 -10.84; Mo 1.68 -1.38 -10.86; Mo -1.91 1.16 -10.87; Mo -4.31 3.61 9.78; Mo 3.55 1.15 -10.84; Mo -0.08 -3.98 -10.84; Mo 4.45 -1.41 -10.85; Mo 2.63 -3.98 -10.84; Mo 5.40 -4.01 -10.86"}, "notes_on_the_results": {"doubts": ["One added Mo atom has entered the first layer of Ta, so this interface isn't quite sharp, and further mixing wasn't tried."]}, "run_times": ["relaxations with the learned potential PET-MAD, which propose the guest's sites, 3 runs (87 to 128 atoms): 70 to 84 s each on 16 vCPUs (AMD EPYC, Intel Xeon).", "r²SCAN relaxation, 17 runs (87 to 129 atoms): 168 to 1,458 s each on 8 vCPUs (AMD EPYC, AMD EPYC 9755, Intel Xeon).", "r²SCAN single point, with a search for lower electronic states, in the DFT code, 4 runs (87 to 128 atoms): 340 to 3,047 s each on 16 vCPUs (AMD EPYC, AMD EPYC 9755, Intel Xeon, Intel Xeon Platinum 8488C).", "PBEsol stresses of the perfect crystal, for its lattice, in the DFT code (1 atoms): 5 s on 16 vCPUs (AMD EPYC).", "PBEsol single point, with a search for lower electronic states, in the DFT code (128 atoms): 28 s on one H100.", "PBEsol single point, with a search for lower electronic states, in the DFT code (128 atoms): 144 s on 16 vCPUs (AMD EPYC).", "RPBE stresses of the perfect crystal, for its lattice, in the DFT code (1 atoms): 4 s on 16 vCPUs (AMD EPYC).", "RPBE single point, with a search for lower electronic states, in the DFT code, 2 runs (128 atoms): 100 to 253 s each on 16 vCPUs (AMD EPYC).", "r²SCAN single point, with a search for lower electronic states, in the DFT code, 7 runs (87 atoms): 625 to 1,253 s each on 8 vCPUs (AMD EPYC, Intel Xeon).", "PBEsol single point, with a search for lower electronic states, in the DFT code, 5 runs (87 atoms): 451 to 943 s each on 8 vCPUs (AMD EPYC, Intel Xeon).", "RPBE single point, with a search for lower electronic states, in the DFT code, 5 runs (87 atoms): 315 to 1,024 s each on 8 vCPUs (AMD EPYC, Intel Xeon).", "r²SCAN single point, with a search for lower electronic states, in the DFT code, in which at least one calculation stopped for want of memory, 3 runs (87 atoms): 217 to 2,020 s each on 8 vCPUs (AMD EPYC, AMD EPYC 9755).", "r²SCAN single point, with a search for lower electronic states, in the DFT code (87 atoms): 54 s on one H200."]}